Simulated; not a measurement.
{"formula": "Cs3K3HgCl8", "space_group": "R-3m", "property": "Bader charges", "method": {"name": "r²SCAN+rVV10, with Bader's analysis of the density", "program": "our DFT code", "known_error": "In our tests on over 100 crystals, our DFT code's and VASP's mean charges of an element differed by 0.01 e in the median, and by about 0.3 e at most, in perchlorates, where our DFT code's match a calculation with all the electrons."}, "notes": ["Sites are numbered by element in the order of the structure's list, and are given only where an element's atoms differ by 0.05 e or more.", "A Bader charge is not an oxidation state: in a salt it's usually smaller, and in an alloy it also counts how the atoms share the space.", "Our own script averages the atoms' charges, and gives any maximum of the density on a bond between two like atoms of a non-metal or metalloid to those atoms.", "The values leave out spin–orbit coupling.", "The remaining notes are on the crystal's structure and ground state.", "The gap of a halide in r²SCAN+rVV10 is typically 25 to 35% too narrow, by our tests."], "values": {"mean_charges_e": {"Cs": 0.86, "K": 0.86, "Hg": 0.96, "Cl": -0.76}, "charges_of_unlike_sites_e": {"Cl1": -0.85, "Cl2": -0.74}, "mean_basin_volumes_Å3": {"Cs": 38.1, "K": 21.6, "Hg": 20.4, "Cl": 35.8}}, "structure": {"cell": {"a": 8.918, "c": 23.65}, "sites": [["Cs", "9d", 0.5, 0, 0.5], ["K", "9e", 0.5, 0, 0], ["Hg", "3a", 0, 0, 0], ["Cl", "6c", 0, 0, 0.2604], ["Cl", "18h", 0.146, 0.854, 0.0645]], "relaxed_in": "r²SCAN+rVV10", "starting_structure": "a calculated one from the Alexandria database"}, "ground_state": {"method": "r²SCAN+rVV10", "program": "our DFT code", "energy_above_hull_meV_per_atom": 50, "magnetic_order": "none"}, "notes_on_the_results": {"notes": ["The basins leave out 11% of the cell, where the density is under 0.001 electrons per bohr³."]}, "run_times": {"this_property": ["Our DFT code, r²SCAN+rVV10 single point with Bader charges (15 atoms, 108 k-points): 14 s on 16 vCPUs (Intel Xeon)."]}}